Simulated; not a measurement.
{"formula": "Y2MgPtO6", "space_group": "R3", "property": "elastic stiffness", "method": {"name": "r²SCAN, from the stresses under strains of about 1% with the atoms relaxed, at 0 K", "program": "dft", "known_error": "In our tests of r²SCAN on semiconductors and insulators without moments, the bulk modulus was typically 6% from the measured one (167 crystals), and the shear modulus 4%, mostly too high (57)."}, "notes": ["The constants are the independent ones, in Voigt's notation, with x along a and y in the plane of a and b.", "The first three moduli are a polycrystal's, as Hill's means of Reuss's and Voigt's bounds, and they give the sound speeds and the Debye temperature. The hydrostatic bulk modulus is a single crystal's, in the limit of zero pressure. The minimum conductivity is Cahill's estimate of what vibrations alone would carry in the same solid fully disordered, at high temperature, and isn't the crystal's.", "An elastically stable crystal can still have unstable vibrations.", "The values leave out spin–orbit coupling.", "The remaining notes are on the crystal's structure and ground state.", "In our tests on compounds of Rh, Ir, Pd, Pt or Au with oxygen or a halogen, the gap in r²SCAN was typically 30 to 50% narrower than HSE06's, which may itself be too wide."], "structure": {"cell": {"a": 5.499, "c": 13.657}, "sites": [["Y", "3a", 0, 0, 0], ["Y", "3a", 0, 0, 0.4965], ["Mg", "3a", 0, 0, 0.2251], ["Pt", "3a", 0, 0, 0.718], ["O", "9b", 0.0682, 0.3464, 0.7942], ["O", "9b", 0.0702, 0.7176, 0.2953]], "relaxed_in": "r²SCAN", "starting_structure": "a calculated one from the Alexandria database"}, "values": {"bulk_modulus_GPa": 129, "shear_modulus_GPa": 60.1, "young_modulus_GPa": 156, "poisson_ratio": 0.3, "elastically_stable": true, "elastic_constants_GPa": {"C11": 275, "C12": 144, "C13": 94.6, "C33": 113, "C44": 75.9, "C14": -14.3, "C15": 11.8}, "density_g_per_cm3": 6.87, "hydrostatic_bulk_modulus_GPa": 111, "bulk_modulus_bounds_GPa": [111, 148], "shear_modulus_bounds_GPa": [54.8, 65.4], "universal_anisotropy_index": 1.3, "bulk_over_shear_modulus": 2.15, "young_moduli_along_x_y_z_GPa": [166, 166, 70.3], "linear_compressibilities_along_x_y_z_per_TPa": [0.62, 0.62, 7.8], "longitudinal_sound_speed_km_per_s": 5.52, "transverse_sound_speed_km_per_s": 2.96, "mean_sound_speed_km_per_s": 3.3, "debye_temperature_K": 430, "minimum_lattice_thermal_conductivity_W_per_m_K": 1.2}, "ground_state": {"method": "r²SCAN", "program": "dft", "energy_above_hull_meV_per_atom": 81, "magnetic_order": "none"}, "notes_on_the_results": {"notes": ["The remaining notes are on the crystal's structure and ground state.", "Another structure of this formula, one built by analogy with a form of Gd₂MgPtO₆, in space group P2_1/c, lies 60 meV per atom below the crystal."]}, "run_times": {"this_property": ["r²SCAN relaxation in a fixed cell for the elastic constants, 4 runs (10 atoms, 162 k-points): from 9 s (4 steps) to 22 s (5 steps) on 16 vCPUs, summing to 53 s.", "r²SCAN relaxation in a fixed cell for the elastic constants (10 atoms, 162 k-points, 2 steps): 17 s on 4 vCPUs (Intel Xeon).", "Together these used 15 vCPU-minutes."]}}